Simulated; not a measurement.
{"formula": "Sr2NiPd3Ge4", "space_group": "P-4m2", "property": "relaxed structure and formation energy", "method": {"name": "r²SCAN", "program": "dft", "known_error": "On alloys and other crystals with few anions or none in our tests, it missed measured formation enthalpies by 0.05 eV per atom and volumes by 1.5% on average. Its competing phases and elements may have used any of our builds. Put on one zero, their energies agreed within 0.13 meV per atom in nine of ten, but about one magnetic run in fifty ended in another state."}, "notes": ["A learned potential took the relaxation's first steps, and DFT finished it. No distortion of lower symmetry was looked for, except any that an order of spins or orbitals brings, so the crystal may be unstable against one.", "The hull is built from a list of measured and predicted phases of these elements, in the same method. Most of those were relaxed by a learned potential and then loosely by DFT, which in a few left the potential's cell as it was.", "In our tests the cohesive energies of 22 transition metals missed by 0.4 eV per atom on average, and a compound carries its elements' errors in proportion.", "The states at the Fermi level are averaged over about 0.1 eV.", "A label such as Pd1 counts that element's sites, in the structure's order.", "Our list of phases has no other structure of this formula, so none was compared."], "values": {"formation_energy_eV_per_atom": -0.635, "energy_above_hull_meV_per_atom": 44, "cohesive_energy_eV_per_atom": 4.24, "band_gap_eV": 0.0, "states_at_fermi_level_per_eV_per_atom": 0.49, "unenhanced_sommerfeld_coefficient_mJ_per_K2_per_mol_of_atoms": 1.16, "density_g_per_cm3": 7.26, "volume_Å3_per_atom": 19.3, "magnetic_order": "none", "dimensions_of_bonding": 3, "is_polar": false, "nearest_neighbours_Å": {"Ni–Ge": 2.47, "Pd–Ge": 2.47, "Sr–Pd": 3.31}, "neighbours": {"Sr": "6 Pd (4 at 3.31 and 2 at 3.35 Å), 2 Ni at 3.35 Å and 8 Ge at 3.36 Å [1 more Ge at 3.73 Å]", "Ni": "4 Ge at 2.47 Å, 4 Pd at 3.07 Å and 4 Sr at 3.35 Å", "Pd1": "4 Ge at 2.47 Å, 4 Ni at 3.07 Å and 4 Sr at 3.35 Å", "Pd2": "5 Ge (4 at 2.55 and 1 at 2.59 Å) and 4 Sr at 3.31 Å", "Ge1 and Ge2": "4 Pd at 2.55 Å, 4 Ge at 3.07 Å and 4 Sr at 3.36 Å [distorted cuboctahedron]", "Ge3": "2 Ni at 2.47 Å, 3 Pd (2 at 2.47 and 1 at 2.59 Å) and 4 Sr at 3.36 Å [1 more Sr at 3.73 Å]"}, "lowest_mixture_of_other_formulas": [{"formula": "SrPd2Ge2", "space_group": "I4/mmm", "share_of_atoms": 0.7, "formation_energy_eV_per_atom": -0.731, "structure_is_from": "the Materials Project"}, {"formula": "SrNi5Ge3", "space_group": "Cmcm", "share_of_atoms": 0.18, "formation_energy_eV_per_atom": -0.428, "structure_is_from": "Alexandria"}, {"formula": "Sr2PdGe3", "space_group": "Fmmm", "share_of_atoms": 0.12, "formation_energy_eV_per_atom": -0.753, "structure_is_from": "Alexandria"}], "energy_above_that_mixture_meV_per_atom": 44}, "structure": {"cell": {"a": 4.342, "c": 10.236}, "sites": [["Sr", "2g", 0, 0.5, 0.2489], ["Ni", "1a", 0, 0, 0], ["Pd", "1b", 0.5, 0.5, 0], ["Pd", "2g", 0, 0.5, 0.6313], ["Ge", "1c", 0.5, 0.5, 0.5], ["Ge", "1d", 0, 0, 0.5], ["Ge", "2g", 0, 0.5, 0.8847]], "relaxed_in": "r²SCAN", "before_relaxation": {"source": "a calculated one from the Alexandria database", "space_group": "P-4m2", "cell": {"a": 4.387, "c": 10.296}, "sites": [["Sr", "2g", 0, 0.5, 0.2489], ["Ni", "1a", 0, 0, 0], ["Pd", "1b", 0.5, 0.5, 0], ["Pd", "2g", 0, 0.5, 0.6332], ["Ge", "1c", 0.5, 0.5, 0.5], ["Ge", "1d", 0, 0, 0.5], ["Ge", "2g", 0, 0.5, 0.885]]}}, "notes_on_the_results": {"notes": ["The formation energy is relative to fcc Sr (ferromagnetic in r²SCAN, unlike the real metal; the moments lower that metal by about 8 meV per Sr atom), ferromagnetic fcc Ni, fcc Pd (ferromagnetic in r²SCAN, unlike the real metal; the moments lower that metal by about 10 meV per Pd atom) and diamond Ge.", "No lower state came from starting with parallel or opposed spins."]}, "run_times": {"relaxation_and_ground_state": ["The learned potential PET-OMat, first guess at the structure, which DFT may not use (10 atoms): 10 s on 4 vCPUs (Intel Xeon).", "r²SCAN single point, 9 runs (10 atoms): from 16 s (192 k-points, light settings) to 34 s (192 k-points, spin-polarised, light settings) on 4 vCPUs (AMD EPYC), summing to 3.6 min.", "r²SCAN single point, 3 runs (20 atoms, spin-polarised, light settings): from 24 s (100 k-points) to 30 s (128 k-points) on 16 vCPUs (AMD EPYC), summing to 81 s.", "r²SCAN relaxation (10 atoms, 196 k-points, 5 steps): 33 s on 4 vCPUs (AMD EPYC).", "r²SCAN single point with band energies (10 atoms, 256 k-points, bands at 126 k-points): 18 s on 16 vCPUs (AMD EPYC).", "Together these used 44 vCPU-minutes."]}}